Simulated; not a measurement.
{"material": "Hf0.5Zr0.5O2 with Sr on 6.25% of the cation sites and Nb on 12.5% of the cation sites, stress-free", "series": ["Hf0.5Zr0.5O2 with 2 X on cation sites and 4 Nb on cation sites, in a cell of 32 formula units, stress-free: the element X changes", "Hf0.5Zr0.5O2 with n Sr on cation sites and 2n Nb on cation sites, in a cell of 32 formula units, stress-free: the number n changes", "Fluorite oxides with 2 Sr on cation sites and 4 Nb on cation sites, in a cell of 32 formula units, stress-free: the host changes"], "method": "Plane-wave PAW DFT in our DFT code, with static nuclei, in a neutral periodic cell of 32 formula units, Hf13Zr13Nb4Sr2O64. Structures were searched with the learned potential PET-MAD, which also proposed the steps, and relaxed on r²SCAN+rVV10's forces at the k-point (¼, ¼, ¼). Values in r²SCAN, PBEsol and LDA are each relaxed again in that functional, on its own lattice, and HSE06's are single points on the r²SCAN+rVV10 structures. Energies, gaps and charges are taken on four k-points that include Γ, after a search for lower electronic states, which also tries spin in the main method, and in the others if the gap is narrow. A gap is between the last filled and the first empty level there, a defect's included. The smooth cutoff is centred at 570 eV, or 510 eV in HSE06. The cell's edges are free and its angles held, but for the monoclinic phase's own. The polar phase's long axis is a, its polar and spacer layers alternate along b, and its polar axis is c. Space groups are those of the pure oxides. Each phase was tested for a plateau by relaxing its atoms further, towards 0.001 eV/Å, and then its cell if they moved, and any fall of over 0.5 meV per formula unit was kept. The cations are in one fixed quasi-random arrangement. Coordinations are Hoppe's effective ones, with their weighted bond lengths. The search for the tetragonal phase leans against forms in which Hf and Zr lose their eighth bond, and of two searches for a sevenfold phase, one that keeps it whole is preferred to one that half collapses. Two cells' levels are lined up by the mean electrostatic potential at their O atoms. There is no vibrational, surface or interface energy.", "known_errors": ["The checks against measurements give mean differences, for r²SCAN+rVV10 unless another method is named. Our marks were set beforehand. A value's is in brackets, and changes between compositions or stresses have to be within 50% of their size, with 80% going the right way.", "The polar phase's lattice constants, against measured ones of HfO2 with Ce, Y or Zr and of ZrO2: 0.6% off on 16 values (mark 1%). This met our marks.", "The HSE06 gap, against a film of Hf0.5Zr0.5O2: 6% too high on 1 value (mark 10%). This met our marks.", "The tetragonal phase's energy over the monoclinic's at 0 K, against the heats of that change in hot HfO2 and ZrO2: 28% too high on 2 values (mark 30%); the change is 98% off. This missed our marks.", "Whether the dopants with which one lab found a high remanent polarisation (Y, La, Sr, Ba, Nd, Sm and Er) favour polar over monoclinic HfO2, at 6.25%, more than those with a low one (Al, Ga, In, Mg, Co and Ni): 42 of 42 pairs go the right way. This met our marks. The order within either group wasn't tested.", "Which way HfO2's phases move with more Y, Sr, Ba, Mg or Ce, against experiment: 5 of 6 go the right way. This met our marks. The wrong one is Mg's.", "Other dopants weren't checked, nor the effects of vacancies or strain.", "VASP's r²SCAN+rVV10 differs by 6% on 23 energies (of 36 meV per formula unit on average).", "In undoped crystals, on 33 energies (of 47 meV per formula unit on average), the differences from the RPA are 6% for r²SCAN+rVV10, 33% for r²SCAN, 13% for PBEsol, 35% for LDA and 50% for HSE06.", "A doped cell's stress-free phases are searched twice, the second time harder. So a lower form may remain.", "Another quasi-random arrangement of the dopants changed 84 energies between phases by 24% on average, and 28 meV per formula unit at most."], "doubts": ["Some of these results are doubtful; see the notes after them."], "energy_over_the_polar_phase_meV_per_formula_unit": {"monoclinic (P2₁/c)": {"r²SCAN+rVV10": -49.6, "r²SCAN": -62.9, "PBEsol": -65.3, "LDA": -54.1, "HSE06": -73.1, "methods_agree_on_the_sign": "yes"}, "antipolar orthorhombic (Pbca)": {"r²SCAN+rVV10": -16.5, "r²SCAN": -10.5, "PBEsol": -13.0, "LDA": -15.7, "HSE06": -6.1, "methods_agree_on_the_sign": "yes"}, "tetragonal (P4₂/nmc)": {"r²SCAN+rVV10": 11.3, "r²SCAN": 4.6, "PBEsol": 10.9, "HSE06": 0.2, "methods_agree_on_the_sign": "too close to tell among these, but there is no value in LDA"}, "non-polar orthorhombic (Pbcn)": {"r²SCAN+rVV10": 43.9, "r²SCAN": 13.8, "PBEsol": 43.2, "HSE06": -1.1, "methods_agree_on_the_sign": "too close to tell among these, but there is no value in LDA"}}, "lowest_of_these": {"r²SCAN+rVV10": "monoclinic", "r²SCAN": "monoclinic", "PBEsol": "monoclinic", "LDA": "monoclinic", "HSE06": "monoclinic"}, "r²SCAN+rVV10_over_the_polar_phase_in_two_other_quasi_random_arrangements_searched_once_meV_per_formula_unit": [{"monoclinic": -36.4, "antipolar": -15.4, "tetragonal": 11.8}, {"monoclinic": -18.5, "antipolar": -14.5, "tetragonal": 4.9}], "changes": {"from": "Hf0.5Zr0.5O2, stress-free", "the monoclinic (P2₁/c) phase's energy over the polar phase's, in meV per formula unit": {"r²SCAN+rVV10": -10.7, "r²SCAN": -7.2, "PBEsol": -8.9, "LDA": -9.9, "HSE06": -7.5, "methods_agree_on_the_sign": "yes"}, "the antipolar orthorhombic (Pbca) phase's energy over the polar phase's, in meV per formula unit": {"r²SCAN+rVV10": 0.3, "r²SCAN": 2.5, "PBEsol": 1.0, "LDA": 0.2, "HSE06": 4.4, "methods_agree_on_the_sign": "too close to tell"}, "the tetragonal (P4₂/nmc) phase's energy over the polar phase's, in meV per formula unit": {"r²SCAN+rVV10": -42.6, "r²SCAN": -51.8, "PBEsol": -39.6, "HSE06": -54.0, "methods_agree_on_the_sign": "yes among these, but there is no value in LDA"}, "the non-polar orthorhombic (Pbcn) phase's energy over the polar phase's, in meV per formula unit": {"r²SCAN+rVV10": -44.4, "r²SCAN": -32.7, "PBEsol": -42.3, "HSE06": -20.6, "methods_agree_on_the_sign": "yes among these, but there is no value in LDA"}, "the polar phase's gap, in eV": {"r²SCAN+rVV10": -1.12, "r²SCAN": -1.09, "PBEsol": -0.98, "LDA": -1.01, "HSE06": -1.18, "methods_agree_on_the_sign": "yes"}, "the polar phase's last filled and first empty levels, in eV": {"HSE06": [0.09, -1.09]}}, "phases": {"polar orthorhombic (Pca2₁)": {"search": "PET-MAD relaxed 51 starts, of which 51 kept this phase, and r²SCAN+rVV10 refined 2.", "r²SCAN+rVV10": {"a_b_c_A": [5.267, 5.052, 5.106], "volume_per_cation_site_A3": 33.96, "by_element": {"Nb": {"coordination": 6.2, "bond_A": 2.036, "bader_charge_e": 2.87}, "Hf": {"coordination": 6.6, "bond_A": 2.128, "bader_charge_e": 2.73}, "Zr": {"coordination": 6.5, "bond_A": 2.142, "bader_charge_e": 2.69}, "Sr": {"coordination": 6.9, "bond_A": 2.395, "bader_charge_e": 1.59}, "O": {"coordination": 3.2, "bond_A": 2.123, "bader_charge_e": -1.33}}, "mean_anion_shifts_from_fluorite_A": {"tetragonal_along_a": 0.35, "polar_along_c": 0.258, "antipolar_along_c": 0.249}, "rms_shift_from_the_pure_phase_A": 0.17}, "r²SCAN": {"a_b_c_A": [5.288, 5.065, 5.119]}, "PBEsol": {"a_b_c_A": [5.257, 5.047, 5.098]}, "LDA": {"a_b_c_A": [5.205, 5.009, 5.057]}, "gap_eV": {"r²SCAN+rVV10": 3.46, "r²SCAN": 3.49, "PBEsol": 3.05, "LDA": 3.04, "HSE06": 4.54}}, "monoclinic (P2₁/c)": {"search": "PET-MAD relaxed 51 starts, of which 51 kept this phase, and r²SCAN+rVV10 refined 2.", "r²SCAN+rVV10": {"a_b_c_A": [5.275, 5.126, 5.221], "angles_deg": [90.0, 90.0, 98.9], "volume_per_cation_site_A3": 34.87, "by_element": {"Nb": {"coordination": 6.2, "bond_A": 2.031, "bader_charge_e": 2.86}, "Hf": {"coordination": 6.6, "bond_A": 2.128, "bader_charge_e": 2.72}, "Zr": {"coordination": 6.7, "bond_A": 2.141, "bader_charge_e": 2.68}, "Sr": {"coordination": 6.8, "bond_A": 2.378, "bader_charge_e": 1.59}, "O": {"coordination": 3.3, "bond_A": 2.123, "bader_charge_e": -1.33}}}, "r²SCAN": {"a_b_c_A": [5.316, 5.152, 5.22], "angles_deg": [90.0, 90.0, 99.2]}, "PBEsol": {"a_b_c_A": [5.283, 5.13, 5.209], "angles_deg": [90.0, 90.0, 99.4]}, "LDA": {"a_b_c_A": [5.224, 5.083, 5.175], "angles_deg": [90.0, 90.0, 99.3]}, "gap_eV": {"r²SCAN+rVV10": 3.41, "r²SCAN": 3.4, "PBEsol": 3.0, "LDA": 3.01, "HSE06": 4.51}, "last_filled_and_first_empty_levels'_shifts_from_the_polar_phase_eV": {"HSE06": [-0.01, -0.04]}}, "antipolar orthorhombic (Pbca)": {"search": "PET-MAD relaxed 51 starts, of which 51 kept this phase, and r²SCAN+rVV10 refined 2.", "r²SCAN+rVV10": {"a_b_c_A": [5.256, 5.025, 5.084], "volume_per_cation_site_A3": 33.57, "by_element": {"Nb": {"coordination": 6.3, "bond_A": 2.04, "bader_charge_e": 2.87}, "Hf": {"coordination": 6.8, "bond_A": 2.135, "bader_charge_e": 2.73}, "Zr": {"coordination": 6.7, "bond_A": 2.146, "bader_charge_e": 2.69}, "Sr": {"coordination": 6.8, "bond_A": 2.392, "bader_charge_e": 1.59}, "O": {"coordination": 3.3, "bond_A": 2.126, "bader_charge_e": -1.33}}}, "r²SCAN": {"a_b_c_A": [5.266, 5.04, 5.101]}, "PBEsol": {"a_b_c_A": [5.248, 5.02, 5.077]}, "LDA": {"a_b_c_A": [5.209, 4.981, 5.031]}, "gap_eV": {"r²SCAN+rVV10": 2.96, "r²SCAN": 2.97, "PBEsol": 2.6, "LDA": 2.57, "HSE06": 4.03}, "last_filled_and_first_empty_levels'_shifts_from_the_polar_phase_eV": {"HSE06": [0.36, -0.15]}}, "tetragonal (P4₂/nmc)": {"search": "PET-MAD relaxed 67 starts, of which 54 kept this phase, and r²SCAN+rVV10 refined 6.", "r²SCAN+rVV10": {"a_b_c_A": [5.304, 5.083, 5.105], "volume_per_cation_site_A3": 34.41, "by_element": {"Nb": {"coordination": 5.3, "bond_A": 1.965, "bader_charge_e": 2.86}, "Hf": {"coordination": 6.3, "bond_A": 2.123, "bader_charge_e": 2.73}, "Zr": {"coordination": 6.1, "bond_A": 2.132, "bader_charge_e": 2.69}, "Sr": {"coordination": 7.8, "bond_A": 2.44, "bader_charge_e": 1.6}, "O": {"coordination": 3.0, "bond_A": 2.107, "bader_charge_e": -1.33}}, "rms_shift_from_the_pure_phase_A": 0.31, "share_of_Hf_and_Zr_with_eight_bonds_of_those_that_vacancies_allow": 0.35}, "r²SCAN": {"a_b_c_A": [5.341, 5.095, 5.119]}, "PBEsol": {"a_b_c_A": [5.29, 5.079, 5.1]}, "gap_eV": {"r²SCAN+rVV10": 3.69, "r²SCAN": 3.73, "PBEsol": 3.26, "HSE06": 4.79}, "last_filled_and_first_empty_levels'_shifts_from_the_polar_phase_eV": {"HSE06": [-0.02, 0.23]}}, "non-polar orthorhombic (Pbcn)": {"search": "PET-MAD relaxed 51 starts, of which 51 kept this phase, and r²SCAN+rVV10 refined 2.", "r²SCAN+rVV10": {"a_b_c_A": [5.551, 5.01, 5.17], "volume_per_cation_site_A3": 35.94, "by_element": {"Nb": {"coordination": 5.4, "bond_A": 1.982, "bader_charge_e": 2.88}, "Hf": {"coordination": 5.9, "bond_A": 2.097, "bader_charge_e": 2.73}, "Zr": {"coordination": 5.7, "bond_A": 2.093, "bader_charge_e": 2.69}, "Sr": {"coordination": 7.0, "bond_A": 2.449, "bader_charge_e": 1.61}, "O": {"coordination": 2.8, "bond_A": 2.08, "bader_charge_e": -1.33}}}, "r²SCAN": {"a_b_c_A": [5.675, 4.981, 5.219]}, "PBEsol": {"a_b_c_A": [5.571, 4.996, 5.168]}, "gap_eV": {"r²SCAN+rVV10": 3.62, "r²SCAN": 3.59, "PBEsol": 3.22, "HSE06": 4.7}, "last_filled_and_first_empty_levels'_shifts_from_the_polar_phase_eV": {"HSE06": [-0.18, -0.02]}}}, "r²SCAN+rVV10_structure_of_the_polar_phase": {"cell_A": [[10.534, 0.0, 0.0], [0.0, 10.104, 0.0], [0.0, 0.0, 10.211]], "fractional_positions": {"Nb": "0.0166 0.0100 0.0043; 0.5188 0.5101 0.4985; 0.4817 0.7409 0.7544; 0.7344 0.5144 0.2418", "Hf": "0.0156 0.0072 0.4988; 0.9787 0.2428 0.7496; 0.0178 0.5067 0.5003; 0.9864 0.7401 0.2500; 0.2597 0.2366 0.5043; 0.2641 0.7429 0.5009; 0.4819 0.2387 0.7389; 0.4966 0.4978 0.0014; 0.4884 0.7476 0.2551; 0.7341 0.0076 0.7514; 0.7626 0.2430 0.9941; 0.7657 0.2385 0.4982; 0.7643 0.7480 0.0031", "Zr": "0.9875 0.2456 0.2519; 0.0131 0.5091 0.9979; 0.9861 0.7378 0.7462; 0.2391 0.0137 0.2493; 0.2327 0.0049 0.7512; 0.2721 0.2432 0.9944; 0.2339 0.5000 0.7527; 0.2622 0.7438 0.0067; 0.5148 0.0117 0.0002; 0.5141 0.0097 0.4955; 0.7374 0.0064 0.2517; 0.7309 0.5058 0.7532; 0.7674 0.7401 0.5005", "Sr": "0.2446 0.5042 0.2513; 0.4965 0.2510 0.2520", "O": "0.1389 0.1499 0.1246; 0.1137 0.1423 0.3760; 0.1306 0.1416 0.6288; 0.1013 0.1343 0.8773; 0.0553 0.4030 0.1643; 0.1685 0.3961 0.4433; 0.0582 0.4096 0.6818; 0.1704 0.4033 0.9200; 0.1180 0.6595 0.1177; 0.1105 0.6528 0.3844; 0.1391 0.6382 0.6266; 0.1106 0.6449 0.8733; 0.0641 0.9186 0.1731; 0.1806 0.9093 0.4328; 0.0674 0.9049 0.6769; 0.1827 0.9171 0.9372; 0.3757 0.0959 0.1150; 0.3619 0.1087 0.3810; 0.3822 0.0982 0.6247; 0.3656 0.1106 0.8677; 0.3568 0.3689 0.1109; 0.4230 0.3627 0.4513; 0.3086 0.3320 0.6763; 0.4260 0.3550 0.8875; 0.4013 0.6333 0.1170; 0.3839 0.6146 0.3945; 0.3962 0.6066 0.6350; 0.3553 0.6120 0.8769; 0.3130 0.8399 0.1880; 0.4276 0.8478 0.4292; 0.3155 0.8331 0.6844; 0.4315 0.8455 0.9154; 0.6506 0.1320 0.1160; 0.6310 0.1333 0.3862; 0.6332 0.1359 0.6279; 0.6122 0.1478 0.8730; 0.5808 0.4453 0.1764; 0.6754 0.4094 0.4211; 0.5678 0.4076 0.6631; 0.6724 0.4103 0.9285; 0.6485 0.6640 0.1363; 0.6190 0.6372 0.3769; 0.6328 0.6426 0.6269; 0.5997 0.6454 0.8750; 0.5653 0.9129 0.1785; 0.6764 0.8961 0.4227; 0.5623 0.8939 0.6827; 0.6828 0.9078 0.9246; 0.8959 0.1154 0.1172; 0.8695 0.1043 0.3735; 0.8825 0.1061 0.6237; 0.8605 0.1053 0.8747; 0.8063 0.3485 0.1809; 0.9234 0.3431 0.4286; 0.8095 0.3379 0.6790; 0.9205 0.3467 0.9201; 0.8775 0.6024 0.1280; 0.8632 0.6058 0.3711; 0.8845 0.6044 0.6251; 0.8576 0.6186 0.8762; 0.8257 0.8465 0.1732; 0.9295 0.8436 0.4265; 0.8166 0.8425 0.6791; 0.9388 0.8565 0.9330"}}, "notes_on_the_results": {"doubts": ["The cell that is listed as tetragonal is so only on average. It has distorted with the cell's own period, and only 35% of the Hf and Zr that could have eight bonds keep them. An undistorted tetragonal phase would lie higher.", "In LDA, the tetragonal phase distorted past our own limits for counting it as that phase. It ended 0.31 Å rms from the pure tetragonal phase, with 2 atoms over 0.7 Å from its sites, and 42% of the way to the polar phase.", "In LDA, the Pbcn phase relaxed to a structure nearer to the polar phase. It ended 0.16 Å rms from the pure polar phase, with 1 atom over 0.7 Å from its sites, and 9% of the way to the tetragonal phase."]}, "run_times": ["one phase's search with PET-MAD, and its r²SCAN+rVV10 relaxations in our DFT code, 20 runs (96 atoms): 143 to 923 s each on 8 vCPUs (AMD EPYC, AMD EPYC 9755, Intel Xeon).", "tighter r²SCAN+rVV10 relaxations of the phases in our DFT code, 13 runs (96 atoms): 51 to 122 s each on 8 vCPUs (AMD EPYC 9755).", "r²SCAN+rVV10 single points in our DFT code, with a search for lower electronic states and Bader charges (96 atoms): 1,801 s on 8 vCPUs (AMD EPYC 9755).", "the phases, bands and saddle relaxed again in r²SCAN, in our DFT code, with steps from PET-MAD (96 atoms): 2,483 s on 8 vCPUs (AMD EPYC 9755).", "tighter r²SCAN relaxations of the phases in our DFT code (96 atoms): 381 s on 8 vCPUs (AMD EPYC 9755).", "r²SCAN single points in our DFT code, with a search for lower electronic states (96 atoms): 910 s on 8 vCPUs (AMD EPYC 9755).", "the phases, bands and saddle relaxed again in PBEsol, in our DFT code, with steps from PET-MAD (96 atoms): 2,287 s on 8 vCPUs (AMD EPYC 9755).", "tighter PBEsol relaxations of the phases in our DFT code (96 atoms): 227 s on 8 vCPUs (AMD EPYC 9755).", "PBEsol single points in our DFT code, with a search for lower electronic states (96 atoms): 209 s on 8 vCPUs (AMD EPYC 9755).", "the phases, bands and saddle relaxed again in LDA, in our DFT code, with steps from PET-MAD (96 atoms): 5,130 s on 8 vCPUs (AMD EPYC 9755).", "tighter LDA relaxations of the phases in our DFT code (96 atoms): 171 s on 8 vCPUs (AMD EPYC 9755).", "LDA single points in our DFT code, with a search for lower electronic states (96 atoms): 189 s on 8 vCPUs (AMD EPYC 9755).", "HSE06 single points in our DFT code, with a search for lower electronic states, 2 runs (96 atoms): 76 to 77 s each on one H100.", "r²SCAN+rVV10 single points in our DFT code, with a search for lower electronic states, 3 runs (96 atoms): 202 to 282 s each on 8 vCPUs (AMD EPYC 9755, Intel Xeon 6975P-C)."]}